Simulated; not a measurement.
{"formula": "Ca8Mg2Ir", "space_group": "C2/m", "property": "electric field gradients and quadrupole couplings", "method": {"name": "r²SCAN", "program": "dft", "known_error": "These runs use's own PAW data, which differ from the ground state's."}, "notes": ["The gradients are for atoms at rest. Vzz is the tensor's principal value of largest size. A coupling is the size of eQVzz/h, for the isotope's tabulated quadrupole moment Q (Stone, IAEA, INDC(NDS)-0833, 2021). A site's number counts its element's sites in the structure's order.", "Spin–orbit coupling is left out, which can move the gradients at and beside Ir. In our tests it moved some heavy elements' by next to nothing, and Bi's in Bi₂Se₃ by over half."], "caution": "Some of these results are doubtful; see the notes after them.", "values": {"sites": {"Ca1": {"Vzz_1e21_V_per_m2": -2.06, "asymmetry": 0.1, "isotope": "43Ca", "quadrupole_coupling_size_MHz": 2.03, "highest_NQR_line_MHz": 0.434}, "Ca2": {"Vzz_1e21_V_per_m2": -2.4, "asymmetry": 0.28, "isotope": "43Ca", "quadrupole_coupling_size_MHz": 2.37, "highest_NQR_line_MHz": 0.504}, "Ca3": {"Vzz_1e21_V_per_m2": 0.42, "asymmetry": 0.83, "isotope": "43Ca", "quadrupole_coupling_size_MHz": 0.419, "highest_NQR_line_MHz": 0.083}, "Ca4": {"Vzz_1e21_V_per_m2": -1.48, "asymmetry": 0.64, "isotope": "43Ca", "quadrupole_coupling_size_MHz": 1.46, "highest_NQR_line_MHz": 0.3}, "Mg": {"Vzz_1e21_V_per_m2": -0.47, "asymmetry": 0.87, "isotope": "25Mg", "quadrupole_coupling_size_MHz": 2.26, "highest_NQR_line_MHz": 0.612}, "Ir": {"Vzz_1e21_V_per_m2": -18.4, "asymmetry": 0.11, "Vzz_axis": "along b", "isotope": "191Ir", "quadrupole_coupling_size_MHz": 363, "highest_NQR_line_MHz": 182}}}, "structure": {"cell": {"a": 19.35, "b": 5.663, "c": 7.212, "beta": 110.55}, "sites": [["Ca", "4i", 0.0912, 0, 0.4019], ["Ca", "4i", 0.1366, 0, 0.946], ["Ca", "4i", 0.292, 0, 0.7192], ["Ca", "4i", 0.4855, 0, 0.2081], ["Mg", "4i", 0.3185, 0, 0.2781], ["Ir", "2a", 0, 0, 0]], "relaxed_in": "r²SCAN", "starting_structure": "a calculated one from the Alexandria database"}, "ground_state": {"method": "r²SCAN", "program": "dft", "energy_above_hull_meV_per_atom": 62, "magnetic_order": "none"}, "notes_on_the_results": {"notes": ["By Löwdin's projections in the DFT code, Ir's d orbitals hold 8.37 electrons, and dxy + dx²−y² − (dxz + dyz)/2 − dz² is +0.01, with z along the axis of Vzz. These counts move charge from anions to cations, so they compare only between sites with like neighbours, and to about 0.03 electron. A positive imbalance makes Vzz more positive, but uneven p orbitals, which aren't counted, often outweigh it.", "The gradient at Ir is less sure than the known error says.", "At Ca1, Ca2, Ca3, Ca4 and Mg, a coarser mesh of k-points may change the gradient by up to a quarter, or by 0.04 × 10²¹ V/m² where it is small.", "Where the asymmetry is near 1, Vzz's sign and axis say little."]}, "run_times": {"this_property": ["r²SCAN single point with electric field gradients (11 atoms, 540 k-points): 2.7 min on 4 vCPUs (Intel Xeon).", "r²SCAN single point with electric field gradients on a coarser k-mesh as a check (11 atoms, 243 k-points): 78 s on 4 vCPUs (Intel Xeon).", "r²SCAN single point (11 atoms, 243 k-points): 17 s on 16 vCPUs (AMD EPYC).", "Together these used 21 vCPU-minutes."]}}